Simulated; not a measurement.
{"series": "C as an interstitial at the interfaces of NiAl (CsCl type)", "what_changes": "the other material or the faces that meet", "about": "These values are gathered from the members' own records, and the series may have further members that aren't given here. A pair of members is compared in the methods that have both. The methods disagree on it if two put it in opposite orders, each by more than any stated margin, and it's otherwise too close to tell if one is within that margin. Signs are counted likewise. A percentage is null where the mean size is within the margin. Agreement between methods doesn't show that they're right.", "quantities": [{"quantity": "segregation energy, in eV: the guest's lowest form at the interface less its lowest in the bulk, so negative where it's bound", "methods_and_checks": [{"for": ["coincidence interface of NiAl(110) with two sheets of graphene"], "about": "r²SCAN+rVV10 relaxations, from a learned potential's search, with the other methods as single points on those structures, scaled to their own lattices. They're at 0 K, with one guest in a small periodic cell. A guest is kept to its named sort of site, in the bulk too, though it may prefer another. In our tests on 6 cases at interfaces, twice the area moved the lowest segregation energy by 0.04 eV on average (8% of the mean size, and at most 0.11 eV), and the change in the work of separation by 0.07 eV on average (8% of the mean size, and at most 0.18 eV). Harder searches on other potentials found a form over 0.05 eV lower, in the bulk or at the interface, in none of 20 random cases, and on the faces in 4 of 20. None of those tests had a compound wire or SiO2. An added guest in a conducting compound has many forms. Too few measurements could be compared to pass or fail our segregation energies at interfaces. Against the only one, a loosely measured enthalpy at Al's interface with Al₂O₃, r²SCAN bound the guest too weakly, by 57% of the measured size."}, {"for": ["coincidence interface of NiAl(110) with Si-terminated 3C-SiC(111)", "coincidence interface of NiAl(110) with Ru(0001)", "coincidence interface of NiAl(110) with bcc Ta(110)", "metastable form of the coincidence interface of NiAl(110) with N-terminated wurtzite AlN(000-1)", "coincidence interface of NiAl(110) with N-terminated wurtzite AlN(000-1)", "coincidence interface of NiAl(110) with Ta-terminated WC-type TaN(0001)", "coincidence interface of NiAl(110) with O-terminated α-quartz SiO2(0001)"], "about": "r²SCAN relaxations, from a learned potential's search, with the other methods as single points on those structures, scaled to their own lattices. They're at 0 K, with one guest in a small periodic cell. A guest is kept to its named sort of site, in the bulk too, though it may prefer another. In our tests on 6 cases at interfaces, twice the area moved the lowest segregation energy by 0.04 eV on average (8% of the mean size, and at most 0.11 eV), and the change in the work of separation by 0.07 eV on average (8% of the mean size, and at most 0.18 eV). Harder searches on other potentials found a form over 0.05 eV lower, in the bulk or at the interface, in none of 20 random cases, and on the faces in 4 of 20. None of those tests had a compound wire or SiO2. An added guest in a conducting compound has many forms. Too few measurements could be compared to pass or fail our segregation energies at interfaces. Against the only one, a loosely measured enthalpy at Al's interface with Al₂O₃, r²SCAN bound the guest too weakly, by 57% of the measured size."}], "members": [{"member": "coincidence interface of NiAl(110) with two sheets of graphene", "r²SCAN+rVV10": -2.17, "rev-vdW-DF2": -1.83, "RPBE+D4": -1.92}, {"member": "coincidence interface of NiAl(110) with Si-terminated 3C-SiC(111)", "r²SCAN": -2.25, "PBEsol": -2.04, "RPBE": -1.96}, {"member": "coincidence interface of NiAl(110) with Ru(0001)", "r²SCAN": -2.37, "PBEsol": -2.41, "RPBE": -2.21}, {"member": "coincidence interface of NiAl(110) with bcc Ta(110)", "r²SCAN": -3.68, "PBEsol": -3.55, "RPBE": -3.5}, {"member": "metastable form of the coincidence interface of NiAl(110) with N-terminated wurtzite AlN(000-1)", "note": "The clean interface is only metastable. ", "r²SCAN": -2.2, "PBEsol": -2.03, "RPBE": -1.87}, {"member": "coincidence interface of NiAl(110) with N-terminated wurtzite AlN(000-1)", "r²SCAN": -1.94, "PBEsol": -1.81, "RPBE": -1.62}, {"member": "coincidence interface of NiAl(110) with Ta-terminated WC-type TaN(0001)", "r²SCAN": -3.01, "PBEsol": -2.99, "RPBE": -2.83}, {"member": "coincidence interface of NiAl(110) with O-terminated α-quartz SiO2(0001)", "note": "In RPBE, at the interface, there's no value. Another form or spin state lies over 0.05 eV below r²SCAN's lowest there, in that method.", "r²SCAN": -2.41, "PBEsol": -2.18}], "agreement": {"margin": 0.05, "all methods": {"on_each_member's_sign": {"agree": 8, "disagree": 0}, "on_each_pair's_order": {"agree": 19, "disagree": 0, "too_close_to_tell": 2}}, "PBEsol against r²SCAN": {"on_each_member's_sign": {"agree": 7, "disagree": 0}, "on_each_pair's_order": {"agree": 19, "disagree": 0, "too_close_to_tell": 2}, "mean_difference": 0.121, "mean_absolute_difference_as_percent_of_the_mean_size": 5.2, "mean_absolute_difference_in_changes_between_members_as_percent_of_their_mean_size": 17.6}, "RPBE against r²SCAN": {"on_each_member's_sign": {"agree": 6, "disagree": 0}, "on_each_pair's_order": {"agree": 14, "disagree": 0, "too_close_to_tell": 1}, "mean_difference": 0.243, "mean_absolute_difference_as_percent_of_the_mean_size": 9.4, "mean_absolute_difference_in_changes_between_members_as_percent_of_their_mean_size": 12.3}}}, {"quantity": "change in the ideal work of separation, in eV for each guest, when the interface is parted into two free faces, with the guest on the face of the wire", "methods_and_checks": [{"for": ["coincidence interface of NiAl(110) with two sheets of graphene"], "about": "r²SCAN+rVV10 relaxations, from a learned potential's search, with the other methods as single points on those structures, scaled to their own lattices. They're at 0 K, with one guest in a small periodic cell. A guest is kept to its named sort of site, in the bulk too, though it may prefer another. In our tests on 6 cases at interfaces, twice the area moved the lowest segregation energy by 0.04 eV on average (8% of the mean size, and at most 0.11 eV), and the change in the work of separation by 0.07 eV on average (8% of the mean size, and at most 0.18 eV). Harder searches on other potentials found a form over 0.05 eV lower, in the bulk or at the interface, in none of 20 random cases, and on the faces in 4 of 20. None of those tests had a compound wire or SiO2. An added guest in a conducting compound has many forms. This sort missed its lab check, of the sign of a guest's effect on adhesion. With the guest in the lowest form that counted on either face, r²SCAN (in some cases r²SCAN+rVV10) had the right sign in 12 of 13 cases where it lowers a measured adhesion, and in 6 of 11 where it raises one (3 of 11 before we found values on oxides' faces unsound, and stopped counting them). With the guest kept on the wire's face those were 9 of 13 and 9 of 11. Most of the measurements are loose, and a bare face can be far more reactive than a real one."}, {"for": ["coincidence interface of NiAl(110) with Si-terminated 3C-SiC(111)", "coincidence interface of NiAl(110) with Ru(0001)", "coincidence interface of NiAl(110) with bcc Ta(110)", "metastable form of the coincidence interface of NiAl(110) with N-terminated wurtzite AlN(000-1)", "coincidence interface of NiAl(110) with N-terminated wurtzite AlN(000-1)", "coincidence interface of NiAl(110) with Ta-terminated WC-type TaN(0001)", "coincidence interface of NiAl(110) with O-terminated α-quartz SiO2(0001)"], "about": "r²SCAN relaxations, from a learned potential's search, with the other methods as single points on those structures, scaled to their own lattices. They're at 0 K, with one guest in a small periodic cell. A guest is kept to its named sort of site, in the bulk too, though it may prefer another. In our tests on 6 cases at interfaces, twice the area moved the lowest segregation energy by 0.04 eV on average (8% of the mean size, and at most 0.11 eV), and the change in the work of separation by 0.07 eV on average (8% of the mean size, and at most 0.18 eV). Harder searches on other potentials found a form over 0.05 eV lower, in the bulk or at the interface, in none of 20 random cases, and on the faces in 4 of 20. None of those tests had a compound wire or SiO2. An added guest in a conducting compound has many forms. This sort missed its lab check, of the sign of a guest's effect on adhesion. With the guest in the lowest form that counted on either face, r²SCAN (in some cases r²SCAN+rVV10) had the right sign in 12 of 13 cases where it lowers a measured adhesion, and in 6 of 11 where it raises one (3 of 11 before we found values on oxides' faces unsound, and stopped counting them). With the guest kept on the wire's face those were 9 of 13 and 9 of 11. Most of the measurements are loose, and a bare face can be far more reactive than a real one."}], "members": [{"member": "coincidence interface of NiAl(110) with two sheets of graphene", "note": "In r²SCAN+rVV10, on the faces, the final single point has forces of up to 0.31 eV/Å, so the form may lie somewhat lower.", "r²SCAN+rVV10": 0.05, "rev-vdW-DF2": 0.04, "RPBE+D4": 0.06}, {"member": "coincidence interface of NiAl(110) with Si-terminated 3C-SiC(111)", "note": "In r²SCAN, PBEsol and RPBE, on the faces, the cell without the guest is magnetic, and the guest can change its moments. ", "r²SCAN": 0.1, "PBEsol": 0.08, "RPBE": 0.11}, {"member": "coincidence interface of NiAl(110) with Ru(0001)", "note": "The clean NiAl parts more easily within itself, so this isn't where the joint would break, and its own atoms may also gain by staying on the other face.", "r²SCAN": 0.24, "PBEsol": 0.45, "RPBE": 0.37}, {"member": "coincidence interface of NiAl(110) with bcc Ta(110)", "note": "The clean NiAl parts more easily within itself, so this isn't where the joint would break, and its own atoms may also gain by staying on the other face.", "r²SCAN": 1.54, "PBEsol": 1.59, "RPBE": 1.66}, {"member": "metastable form of the coincidence interface of NiAl(110) with N-terminated wurtzite AlN(000-1)", "note": "The clean interface is only metastable. Relaxed again without the guest, the host of the form on the NiAl ends in another form, 0.20 eV below the clean parted cell in r²SCAN. The guest's energies there count from that host. If it takes that form only once the guest has gone, they're too high by as much. In r²SCAN, PBEsol and RPBE, on the faces, the cell without the guest is magnetic, and the guest can change its moments. The clean NiAl parts more easily within itself, so this isn't where the joint would break, and its own atoms may also gain by staying on the other face. So its faces are metastable, and the value of a guest that disturbs them is unsure by up to about 0.6 eV. ", "r²SCAN": -0.42, "PBEsol": -0.48, "RPBE": -0.4}, {"member": "coincidence interface of NiAl(110) with N-terminated wurtzite AlN(000-1)", "note": "In r²SCAN, PBEsol and RPBE, on the faces, the cell without the guest is magnetic, and the guest can change its moments. The clean NiAl parts more easily within itself, so this isn't where the joint would break, and its own atoms may also gain by staying on the other face. ", "r²SCAN": 0.04, "PBEsol": 0.11, "RPBE": -0.03}, {"member": "coincidence interface of NiAl(110) with Ta-terminated WC-type TaN(0001)", "note": "A form on the faces that relaxed about 0.8 eV lower isn't counted, since in it the guest has sunk into the other material, or displaced one of its atoms. In r²SCAN, on the faces, the cell without the guest is magnetic, which may be an artefact. The clean NiAl parts more easily within itself, so this isn't where the joint would break, and its own atoms may also gain by staying on the other face.", "r²SCAN": 0.88, "PBEsol": 1.04, "RPBE": 1.0}, {"member": "coincidence interface of NiAl(110) with O-terminated α-quartz SiO2(0001)", "note": "In RPBE, at the interface, there's no value. Another form or spin state lies over 0.05 eV below r²SCAN's lowest there, in that method. Relaxed again without the guest, the host of the form on the NiAl ends in another form, 0.22 eV below the clean parted cell in r²SCAN. The guest's energies there count from that host. If it takes that form only once the guest has gone, they're too high by as much. In r²SCAN, PBEsol and RPBE, on the faces, the cell without the guest is magnetic, and the guest can change its moments. The clean NiAl parts more easily within itself, so this isn't where the joint would break, and its own atoms may also gain by staying on the other face. So its faces are metastable, and the value of a guest that disturbs them is unsure by up to about 1.0 eV. The bare oxygen-rich face is far more reactive than a real one, and the lowest way of pairing its oxygens wasn't searched for.", "r²SCAN": -0.36, "PBEsol": -0.41}], "agreement": {"margin": 0.05, "all methods": {"on_each_member's_sign": {"agree": 6, "disagree": 0, "too_close_to_tell": 2}, "on_each_pair's_order": {"agree": 20, "disagree": 0, "too_close_to_tell": 1}}, "PBEsol against r²SCAN": {"on_each_member's_sign": {"agree": 6, "disagree": 0, "too_close_to_tell": 1}, "on_each_pair's_order": {"agree": 20, "disagree": 0, "too_close_to_tell": 1}, "mean_difference": 0.0514, "mean_absolute_difference_as_percent_of_the_mean_size": 17.3, "mean_absolute_difference_in_changes_between_members_as_percent_of_their_mean_size": 15.4}, "RPBE against r²SCAN": {"on_each_member's_sign": {"agree": 5, "disagree": 0, "too_close_to_tell": 1}, "on_each_pair's_order": {"agree": 15, "disagree": 0}, "mean_difference": 0.055, "mean_absolute_difference_as_percent_of_the_mean_size": 14.6, "mean_absolute_difference_in_changes_between_members_as_percent_of_their_mean_size": 11.5}}}, {"quantity": "change in the ideal work of separation, in eV for each guest, when the interface is parted into two free faces, with the guest on the face of the other material", "methods_and_checks": [{"for": ["coincidence interface of NiAl(110) with two sheets of graphene"], "about": "r²SCAN+rVV10 relaxations, from a learned potential's search, with the other methods as single points on those structures, scaled to their own lattices. They're at 0 K, with one guest in a small periodic cell. A guest is kept to its named sort of site, in the bulk too, though it may prefer another. In our tests on 6 cases at interfaces, twice the area moved the lowest segregation energy by 0.04 eV on average (8% of the mean size, and at most 0.11 eV), and the change in the work of separation by 0.07 eV on average (8% of the mean size, and at most 0.18 eV). Harder searches on other potentials found a form over 0.05 eV lower, in the bulk or at the interface, in none of 20 random cases, and on the faces in 4 of 20. None of those tests had a compound wire or SiO2. An added guest in a conducting compound has many forms. This sort missed its lab check, of the sign of a guest's effect on adhesion. With the guest in the lowest form that counted on either face, r²SCAN (in some cases r²SCAN+rVV10) had the right sign in 12 of 13 cases where it lowers a measured adhesion, and in 6 of 11 where it raises one (3 of 11 before we found values on oxides' faces unsound, and stopped counting them). With the guest kept on the wire's face those were 9 of 13 and 9 of 11. Most of the measurements are loose, and a bare face can be far more reactive than a real one."}, {"for": ["coincidence interface of NiAl(110) with Si-terminated 3C-SiC(111)", "coincidence interface of NiAl(110) with Ru(0001)", "coincidence interface of NiAl(110) with bcc Ta(110)", "metastable form of the coincidence interface of NiAl(110) with N-terminated wurtzite AlN(000-1)", "coincidence interface of NiAl(110) with N-terminated wurtzite AlN(000-1)", "coincidence interface of NiAl(110) with Ta-terminated WC-type TaN(0001)"], "about": "r²SCAN relaxations, from a learned potential's search, with the other methods as single points on those structures, scaled to their own lattices. They're at 0 K, with one guest in a small periodic cell. A guest is kept to its named sort of site, in the bulk too, though it may prefer another. In our tests on 6 cases at interfaces, twice the area moved the lowest segregation energy by 0.04 eV on average (8% of the mean size, and at most 0.11 eV), and the change in the work of separation by 0.07 eV on average (8% of the mean size, and at most 0.18 eV). Harder searches on other potentials found a form over 0.05 eV lower, in the bulk or at the interface, in none of 20 random cases, and on the faces in 4 of 20. None of those tests had a compound wire or SiO2. An added guest in a conducting compound has many forms. This sort missed its lab check, of the sign of a guest's effect on adhesion. With the guest in the lowest form that counted on either face, r²SCAN (in some cases r²SCAN+rVV10) had the right sign in 12 of 13 cases where it lowers a measured adhesion, and in 6 of 11 where it raises one (3 of 11 before we found values on oxides' faces unsound, and stopped counting them). With the guest kept on the wire's face those were 9 of 13 and 9 of 11. Most of the measurements are loose, and a bare face can be far more reactive than a real one."}], "members": [{"member": "coincidence interface of NiAl(110) with two sheets of graphene", "note": "In r²SCAN+rVV10, on the faces, the final single point has forces of up to 0.31 eV/Å, so the form may lie somewhat lower.", "r²SCAN+rVV10": 5.63, "rev-vdW-DF2": 5.29, "RPBE+D4": 5.22}, {"member": "coincidence interface of NiAl(110) with Si-terminated 3C-SiC(111)", "note": "In r²SCAN, PBEsol and RPBE, on the faces, the cell without the guest is magnetic, and the guest can change its moments. ", "r²SCAN": -0.41, "PBEsol": -0.7, "RPBE": -0.47}, {"member": "coincidence interface of NiAl(110) with Ru(0001)", "note": "The clean NiAl parts more easily within itself, so this isn't where the joint would break, and its own atoms may also gain by staying on the other face.", "r²SCAN": -0.62, "PBEsol": -0.42, "RPBE": -0.59}, {"member": "coincidence interface of NiAl(110) with bcc Ta(110)", "note": "The clean NiAl parts more easily within itself, so this isn't where the joint would break, and its own atoms may also gain by staying on the other face.", "r²SCAN": -0.73, "PBEsol": -0.52, "RPBE": -0.6}, {"member": "metastable form of the coincidence interface of NiAl(110) with N-terminated wurtzite AlN(000-1)", "note": "The clean interface is only metastable. Relaxed again without the guest, the host of the form on the NiAl ends in another form, 0.20 eV below the clean parted cell in r²SCAN. The guest's energies there count from that host. If it takes that form only once the guest has gone, they're too high by as much. In r²SCAN, PBEsol and RPBE, on the faces, the cell without the guest is magnetic, and the guest can change its moments. The clean NiAl parts more easily within itself, so this isn't where the joint would break, and its own atoms may also gain by staying on the other face. So its faces are metastable, and the value of a guest that disturbs them is unsure by up to about 0.6 eV. ", "r²SCAN": -2.46, "PBEsol": -3.48, "RPBE": -2.82}, {"member": "coincidence interface of NiAl(110) with N-terminated wurtzite AlN(000-1)", "note": "In r²SCAN, PBEsol and RPBE, on the faces, the cell without the guest is magnetic, and the guest can change its moments. The clean NiAl parts more easily within itself, so this isn't where the joint would break, and its own atoms may also gain by staying on the other face. ", "r²SCAN": -2.73, "PBEsol": -3.71, "RPBE": -3.08}, {"member": "coincidence interface of NiAl(110) with Ta-terminated WC-type TaN(0001)", "note": "A form on the faces that relaxed about 0.8 eV lower isn't counted, since in it the guest has sunk into the other material, or displaced one of its atoms. In r²SCAN, on the faces, the cell without the guest is magnetic, which may be an artefact. The clean NiAl parts more easily within itself, so this isn't where the joint would break, and its own atoms may also gain by staying on the other face.", "r²SCAN": -0.62, "PBEsol": -0.1, "RPBE": -0.52}], "agreement": {"margin": 0.05, "all methods": {"on_each_member's_sign": {"agree": 7, "disagree": 0}, "on_each_pair's_order": {"agree": 10, "disagree": 3, "too_close_to_tell": 2}}, "PBEsol against r²SCAN": {"on_each_member's_sign": {"agree": 6, "disagree": 0}, "on_each_pair's_order": {"agree": 11, "disagree": 3, "too_close_to_tell": 1}, "mean_difference": -0.227, "mean_absolute_difference_as_percent_of_the_mean_size": 42.5, "mean_absolute_difference_in_changes_between_members_as_percent_of_their_mean_size": 68.3}, "RPBE against r²SCAN": {"on_each_member's_sign": {"agree": 6, "disagree": 0}, "on_each_pair's_order": {"agree": 12, "disagree": 0, "too_close_to_tell": 3}, "mean_difference": -0.085, "mean_absolute_difference_as_percent_of_the_mean_size": 13.6, "mean_absolute_difference_in_changes_between_members_as_percent_of_their_mean_size": 22.6}}}]}